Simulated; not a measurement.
{"formula": "C8H21NO3Se", "space_group": "P-1", "property": "electric field gradients and quadrupole couplings", "method": {"name": "r²SCAN+rVV10", "program": "dft", "known_error": "In our tests on 74 crystals, 83 quadrupole couplings of various elements lay typically 10% from the measured ones, and within 25% four times in five, though small ones can be far off."}, "notes": ["The gradients are for atoms at rest. Vzz is the tensor's principal value of largest size. A coupling is the size of eQVzz/h, for the isotope's tabulated quadrupole moment Q (Stone, IAEA, INDC(NDS)-0833, 2021). A site's number counts its element's sites in the structure's order.", "Our tests had no ²H, and no ¹⁴N in a molecule. Where water or a CH₃, NH₃ or NH₄ group turns, a measured coupling is an average, and can be far smaller.", "The remaining notes are on the crystal's structure and ground state.", "In a crystal of molecules, the gap in r²SCAN+rVV10 was typically 35 to 45% narrower than by G₀W₀ in our tests."], "caution": "Some of these results are doubtful; see the notes after them.", "values": {"sites": {"C1": {"Vzz_1e21_V_per_m2": 4.02, "asymmetry": 0.27}, "C2": {"Vzz_1e21_V_per_m2": 0.88, "asymmetry": 0.45}, "C3": {"Vzz_1e21_V_per_m2": 4.3, "asymmetry": 0.24}, "C4": {"Vzz_1e21_V_per_m2": 4.15, "asymmetry": 0.33}, "C5": {"Vzz_1e21_V_per_m2": 0.72, "asymmetry": 0.11}, "C6": {"Vzz_1e21_V_per_m2": 0.97, "asymmetry": 0.59}, "C7": {"Vzz_1e21_V_per_m2": 4.01, "asymmetry": 0.26}, "C8": {"Vzz_1e21_V_per_m2": 0.94, "asymmetry": 0.18}, "H1": {"Vzz_1e21_V_per_m2": 2.49, "asymmetry": 0.09, "isotope": "2H", "quadrupole_coupling_size_MHz": 0.172, "highest_NQR_line_MHz": 0.133}, "H2": {"Vzz_1e21_V_per_m2": 2.59, "asymmetry": 0.1, "isotope": "2H", "quadrupole_coupling_size_MHz": 0.179, "highest_NQR_line_MHz": 0.139}, "H3": {"Vzz_1e21_V_per_m2": 2.83, "asymmetry": 0.03, "isotope": "2H", "quadrupole_coupling_size_MHz": 0.196, "highest_NQR_line_MHz": 0.148}, "H4": {"Vzz_1e21_V_per_m2": 2.78, "asymmetry": 0.04, "isotope": "2H", "quadrupole_coupling_size_MHz": 0.192, "highest_NQR_line_MHz": 0.146}, "H5": {"Vzz_1e21_V_per_m2": 2.58, "asymmetry": 0.08, "isotope": "2H", "quadrupole_coupling_size_MHz": 0.179, "highest_NQR_line_MHz": 0.137}, "H6": {"Vzz_1e21_V_per_m2": 2.6, "asymmetry": 0.16, "isotope": "2H", "quadrupole_coupling_size_MHz": 0.179, "highest_NQR_line_MHz": 0.142}, "H7": {"Vzz_1e21_V_per_m2": 2.58, "asymmetry": 0.09, "isotope": "2H", "quadrupole_coupling_size_MHz": 0.179, "highest_NQR_line_MHz": 0.138}, "H8": {"Vzz_1e21_V_per_m2": 2.84, "asymmetry": 0.03, "isotope": "2H", "quadrupole_coupling_size_MHz": 0.196, "highest_NQR_line_MHz": 0.148}, "H9": {"Vzz_1e21_V_per_m2": 2.85, "asymmetry": 0.04, "isotope": "2H", "quadrupole_coupling_size_MHz": 0.197, "highest_NQR_line_MHz": 0.15}, "H10": {"Vzz_1e21_V_per_m2": 2.59, "asymmetry": 0.1, "isotope": "2H", "quadrupole_coupling_size_MHz": 0.179, "highest_NQR_line_MHz": 0.139}, "H11": {"Vzz_1e21_V_per_m2": 2.85, "asymmetry": 0.03, "isotope": "2H", "quadrupole_coupling_size_MHz": 0.197, "highest_NQR_line_MHz": 0.149}, "H12": {"Vzz_1e21_V_per_m2": 2.75, "asymmetry": 0.04, "isotope": "2H", "quadrupole_coupling_size_MHz": 0.19, "highest_NQR_line_MHz": 0.144}, "H13": {"Vzz_1e21_V_per_m2": 2.79, "asymmetry": 0.04, "isotope": "2H", "quadrupole_coupling_size_MHz": 0.193, "highest_NQR_line_MHz": 0.146}, "H14": {"Vzz_1e21_V_per_m2": 2.8, "asymmetry": 0.04, "isotope": "2H", "quadrupole_coupling_size_MHz": 0.194, "highest_NQR_line_MHz": 0.147}, "H15": {"Vzz_1e21_V_per_m2": 2.63, "asymmetry": 0.09, "isotope": "2H", "quadrupole_coupling_size_MHz": 0.182, "highest_NQR_line_MHz": 0.14}, "H16": {"Vzz_1e21_V_per_m2": 2.82, "asymmetry": 0.03, "isotope": "2H", "quadrupole_coupling_size_MHz": 0.195, "highest_NQR_line_MHz": 0.148}, "H17": {"Vzz_1e21_V_per_m2": 2.84, "asymmetry": 0.04, "isotope": "2H", "quadrupole_coupling_size_MHz": 0.196, "highest_NQR_line_MHz": 0.149}, "H18": {"Vzz_1e21_V_per_m2": 2.48, "asymmetry": 0.08, "isotope": "2H", "quadrupole_coupling_size_MHz": 0.171, "highest_NQR_line_MHz": 0.132}, "H19": {"Vzz_1e21_V_per_m2": 2.82, "asymmetry": 0.05, "isotope": "2H", "quadrupole_coupling_size_MHz": 0.195, "highest_NQR_line_MHz": 0.149}, "H20": {"Vzz_1e21_V_per_m2": 2.82, "asymmetry": 0.03, "isotope": "2H", "quadrupole_coupling_size_MHz": 0.195, "highest_NQR_line_MHz": 0.148}, "H21": {"Vzz_1e21_V_per_m2": 2.55, "asymmetry": 0.08, "isotope": "2H", "quadrupole_coupling_size_MHz": 0.176, "highest_NQR_line_MHz": 0.136}, "O1": {"Vzz_1e21_V_per_m2": -12.8, "asymmetry": 0.82, "isotope": "17O", "quadrupole_coupling_size_MHz": 7.94, "highest_NQR_line_MHz": 2.16}, "O2": {"Vzz_1e21_V_per_m2": 14.2, "asymmetry": 0.24, "isotope": "17O", "quadrupole_coupling_size_MHz": 8.81, "highest_NQR_line_MHz": 2.61}, "O3": {"Vzz_1e21_V_per_m2": 13.3, "asymmetry": 0.18, "isotope": "17O", "quadrupole_coupling_size_MHz": 8.24, "highest_NQR_line_MHz": 2.45}, "N": {"Vzz_1e21_V_per_m2": -0.32, "asymmetry": 0.08, "Vzz_axis": "at 59° to its shortest bond (to C)", "isotope": "14N", "quadrupole_coupling_size_MHz": 0.158, "highest_NQR_line_MHz": 0.122}, "Se": {"Vzz_1e21_V_per_m2": -34.5, "asymmetry": 0.5}}}, "structure": {"cell": {"a": 7.646, "b": 8.821, "c": 8.913, "alpha": 81.64, "beta": 65.91, "gamma": 77.74}, "sites": [["C", "2i", 0.0391, 0.353, 0.3279], ["C", "2i", 0.1174, 0.6919, 0.7107], ["C", "2i", 0.2121, 0.0872, 0.3487], ["C", "2i", 0.31, 0.2341, 0.0786], ["C", "2i", 0.2983, 0.3866, 0.9776], ["C", "2i", 0.3348, 0.3219, 0.4785], ["C", "2i", 0.3784, 0.3178, 0.2975], ["C", "2i", 0.4013, 0.9755, 0.3151], ["H", "2i", 0.0055, 0.6517, 0.5388], ["H", "2i", 0.0668, 0.4699, 0.2774], ["H", "2i", 0.077, 0.6996, 0.8418], ["H", "2i", 0.1595, 0.8018, 0.6477], ["H", "2i", 0.1193, 0.0433, 0.3055], ["H", "2i", 0.1579, -0.0127, 0.8402], ["H", "2i", 0.1349, 0.1043, 0.4799], ["H", "2i", 0.1496, 0.4391, -0.0062], ["H", "2i", 0.196, 0.3944, 0.5425], ["H", "2i", 0.2288, 0.1553, 0.0605], ["H", "2i", 0.2446, 0.6008, 0.6688], ["H", "2i", 0.3341, 0.2073, 0.543], ["H", "2i", 0.3796, 0.3619, 0.8483], ["H", "2i", 0.3641, 0.8613, 0.3672], ["H", "2i", 0.3729, 0.4358, 0.2405], ["H", "2i", 0.3646, 0.4721, 1.0037], ["H", "2i", 0.4485, 0.3721, 0.4879], ["H", "2i", 0.4614, 0.1773, 0.0422], ["H", "2i", 0.4879, 0.9653, 0.184], ["H", "2i", 0.491, 0.0069, 0.3705], ["H", "2i", 0.4791, 0.7502, 0.7674], ["O", "2i", 0.1108, 0.0521, 0.7572], ["O", "2i", 0.1627, 0.7173, 0.2683], ["O", "2i", 0.2289, 0.8913, 0.9843], ["N", "2i", 0.2344, 0.2481, 0.2631], ["Se", "2i", 0.069, 0.7904, 0.1309]], "relaxed_in": "r²SCAN+rVV10", "starting_structure": "a measured one from the Crystallography Open Database"}, "ground_state": {"method": "r²SCAN+rVV10", "program": "dft", "energy_above_hull_meV_per_atom": 151, "magnetic_order": "none"}, "notes_on_the_results": {"notes": ["By Löwdin's projections, N's p orbital along the axis of Vzz holds 1.23 electrons, and the two across it 1.22 each on average. These counts move charge from anions to cations, so they compare only between sites with like neighbours, and to about 0.03 electron. In our tests an imbalance of under 0.2 electron followed the gradient poorly.", "Where the asymmetry is near 1, Vzz's sign and axis say little.", "The remaining notes are on the crystal's structure and ground state.", "Its volume ends 6% smaller than in the measured structure from which it began. The calculation leaves out thermal and zero-point expansion."]}, "run_times": {"this_property": ["r²SCAN+rVV10 single point with electric field gradients (68 atoms, 80 k-points): 25 s on 16 vCPUs (AMD EPYC).", "r²SCAN+rVV10 single point (68 atoms, 80 k-points): 43 s on 16 vCPUs (AMD EPYC).", "Together these used 18 vCPU-minutes."]}}